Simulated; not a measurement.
{"formula": "LaIBrF", "space_group": "R3m", "property": "relaxed structure and formation energy", "method": {"name": "r²SCAN+rVV10", "program": "dft", "known_error": "On layered crystals in our tests, it missed measured formation enthalpies by 0.08 eV per atom and volumes by 1.9% on average. Its competing phases and elements may have used any of our builds. Put on one zero, their energies agreed within 0.13 meV per atom in nine of ten, but about one magnetic run in fifty ended in another state."}, "notes": ["A learned potential took the relaxation's first steps, and DFT finished it. No distortion of lower symmetry was looked for, except any that an order of spins or orbitals brings, so the crystal may be unstable against one.", "The values with spin–orbit coupling rest on a further run, with no atom moved. All the others leave it out.", "The hull is built from a list of measured and predicted phases of these elements, in the same method. Most of those were relaxed by a learned potential and then loosely by DFT, which in a few left the potential's cell as it was.", "Our list of phases has no other structure of this formula, so none was compared.", "The gap of a halide in r²SCAN+rVV10 is typically 25 to 35% too narrow, by our tests.", "With spin–orbit coupling a gap in r²SCAN+rVV10 is usually too narrow, so it needn't be nearer the real one than the gap without."], "structure": {"cell": {"a": 4.243, "c": 22.305}, "sites": [["La", "3a", 0, 0, 0], ["I", "3a", 0, 0, 0.4342], ["Br", "3a", 0, 0, 0.2466], ["F", "3a", 0, 0, 0.6663]], "relaxed_in": "r²SCAN+rVV10", "before_relaxation": {"source": "a calculated one from the Alexandria database", "space_group": "R3m", "cell": {"a": 4.281, "c": 24.242}, "sites": [["La", "3a", 0, 0, 0], ["I", "3a", 0, 0, 0.4264], ["Br", "3a", 0, 0, 0.2533], ["F", "3a", 0, 0, 0.6665]]}}, "values": {"formation_energy_eV_per_atom": -2.893, "energy_above_hull_meV_per_atom": 3, "cohesive_energy_eV_per_atom": 4.91, "band_gap_eV": 3.28, "gap_is_direct": true, "least_direct_gap_eV": 3.28, "density_g_per_cm3": 5.23, "volume_Å3_per_atom": 28.98, "magnetic_order": "none", "formation_energy_with_spin_orbit_eV_per_atom": -2.886, "band_gap_with_spin_orbit_eV": 2.96, "least_direct_gap_with_spin_orbit_eV": 2.96, "dimensions_of_bonding": 2, "is_polar": true, "nearest_neighbours_Å": {"La–F": 2.45, "Br–F": 3.12, "La–I": 3.33}, "neighbours": {"La": "3 F at 2.45 Å, 3 Br at 3.12 Å and 3 I at 3.33 Å", "I": "3 La at 3.33 Å", "Br": "3 F at 3.12 Å and 3 La at 3.12 Å", "F": "3 La at 2.45 Å"}, "lowest_mixture_of_other_formulas": [{"formula": "LaBr3", "space_group": "P6_3/m", "share_of_atoms": 0.333, "formation_energy_eV_per_atom": -2.301, "structure_is_from": "the Materials Project"}, {"formula": "LaI2F", "space_group": "R3m", "share_of_atoms": 0.333, "formation_energy_eV_per_atom": -2.728, "structure_is_from": "Alexandria"}, {"formula": "LaIF2", "space_group": "R-3m", "share_of_atoms": 0.333, "formation_energy_eV_per_atom": -3.66, "structure_is_from": "our own calculations"}], "energy_above_that_mixture_meV_per_atom": 3}, "notes_on_the_results": {"notes": ["Through its 3 I, 3 Br and 3 F, La shares faces with 6 La.", "The strongest bonds, judged by their lengths, form layers, and the shortest contact between those is I–Br at 4.07 Å.", "The formation energy is relative to double hcp La, solid I₂, solid Br₂ and F₂ molecules.", "No moments survive from a start with parallel spins.", "The band gap is direct, at Γ."]}, "run_times": {"relaxation_and_ground_state": ["The learned potential PET-MAD, first guess at the structure, which DFT may not use (4 atoms): 12 s on 4 vCPUs (AMD EPYC).", "r²SCAN+rVV10 single point, 2 runs (4 atoms): 9 s (50 k-points) and 10 s (81 k-points, spin-polarised) on 4 vCPUs (Intel Xeon).", "r²SCAN+rVV10 relaxation, 2 runs (4 atoms): 13 s (392 k-points, 2 steps) and 15 s (81 k-points, 7 steps) on 4 vCPUs (Intel Xeon).", "r²SCAN+rVV10 single point with band energies, 2 runs (4 atoms, 81 k-points): 8 s (bands at 13 k-points) and 13 s (bands at 68 k-points) on 4 vCPUs (Intel Xeon).", "r²SCAN+rVV10+SOC single point with band energies (4 atoms, 50 k-points, bands at 8 k-points): 18 s on 4 vCPUs (Intel Xeon).", "r²SCAN+rVV10+SOC single point with band energies (4 atoms, 50 k-points, with a search for the band edges over many further k-points): 8 s on 16 vCPUs (Intel Xeon).", "Together these used 8.7 vCPU-minutes."]}}